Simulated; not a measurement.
{"formula": "CsSnI3", "space_group": "P4/mbm", "property": "Mössbauer parameters", "of": {"nucleus": "119Sn"}, "method": {"name": "r²SCAN+rVV10", "program": "dft", "known_error": "In our tests its isomer shifts missed 27 measured ones by 0.12 mm/s on average, and its splittings were typically a quarter off, and too large for tin(II)."}, "notes": ["The parameters are for atoms at rest. Velocities are for the γ ray of 23.87 keV. The splitting has the sign of eQVzz, for the excited level's tabulated quadrupole moment Q of −132 mb (Stone, IAEA, INDC(NDS)-0833, 2021).", "The isomer shift is against CaSnO₃ or SnO₂, from the density at the nucleus by a straight line that is fitted to the measured shifts of 27 sites. How well it ranks similar crystals hasn't been tested.", "Spin–orbit coupling is left out, which can move the gradients at and beside Sn and I. In our tests it moved some heavy elements' by next to nothing, and Bi's in Bi₂Se₃ by over half.", "The remaining notes are on the crystal's structure and ground state.", "A real form can lie above another if it is made at high pressure or temperature. DFT can also misrank two forms, as r²SCAN puts rutile above anatase, and hcp Co above bcc.", "The ground state's two gaps alone don't show whether spin–orbit coupling has inverted the bands.", "With spin–orbit coupling a gap in r²SCAN+rVV10 is usually too narrow, unless the bands are inverted, so it needn't be nearer the real one than the gap without."], "caution": "The crystal's structure or ground state is in some doubt; see the notes after the results.", "structure": {"cell": {"a": 8.567, "c": 6.254}, "sites": [["Cs", "2c", 0, 0.5, 0.5], ["Sn", "2a", 0, 0, 0], ["I", "2b", 0, 0, 0.5], ["I", "4g", 0.1946, 0.6946, 0]], "relaxed_in": "r²SCAN+rVV10", "starting_structure": "a measured one from the Crystallography Open Database"}, "values": {"sites": {"Sn": {"isomer_shift_mm_per_s": 3.85, "quadrupole_splitting_mm_per_s": -0.04, "Vzz_1e21_V_per_m2": 0.45, "asymmetry": 0, "Vzz_axis": "along c (towards a neighbouring I)"}}}, "ground_state": {"method": "r²SCAN+rVV10", "program": "dft", "energy_above_hull_meV_per_atom": 20, "magnetic_order": "none"}, "notes_on_the_results": {"notes": ["By Löwdin's projections, Sn's valence shell holds 1.91 s and 1.75 p electrons, of which the p orbital along the axis of Vzz holds 0.58 electrons, and the two across it 0.58 each on average. These counts move charge from anions to cations, so they compare only between sites with like neighbours, and to about 0.03 electron. In our tests an imbalance of under 0.2 electron followed the gradient poorly. In a few test crystals an s electron was worth about +3.6 mm/s of shift, and a p electron −0.4.", "The remaining notes are on the crystal's structure and ground state.", "The crystal lies 20 meV per atom above another structure of this formula, a measured one (COD 4117956) in space group Pnma.", "In r²SCAN+rVV10, a gap as narrow as this crystal's is often half the real one, or less."]}, "run_times": {"this_property": ["r²SCAN+rVV10 single point with electric field gradients (10 atoms, 90 k-points): 14 s on 4 vCPUs (AMD EPYC).", "r²SCAN+rVV10 single point (10 atoms, 90 k-points): 27 s on 4 vCPUs (AMD EPYC).", "Together these used 2.7 vCPU-minutes."]}}